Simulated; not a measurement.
{"formula": "Fe4Ru8GaSi3", "space_group": "R-3m", "property": "relaxed structure and formation energy", "method": {"name": "r²SCAN", "program": "dft", "known_error": "On magnetic metals in our tests, it missed measured formation enthalpies by 0.08 eV per atom and volumes by 2% on average. Its competing phases and elements may have used any of our builds. Put on one zero, their energies agreed within 0.13 meV per atom in nine of ten, but about one magnetic run in fifty ended in another state."}, "notes": ["A learned potential took the relaxation's first steps, and DFT finished it. No distortion of lower symmetry was looked for, except any that an order of spins or orbitals brings, so the crystal may be unstable against one.", "The hull is built from a list of measured and predicted phases of these elements, in the same method. Most of those were relaxed by a learned potential and then loosely by DFT, which in a few left the potential's cell as it was.", "In our tests the cohesive energies of 22 transition metals missed by 0.4 eV per atom on average, and a compound carries its elements' errors in proportion.", "The states at the Fermi level are averaged over about 0.1 eV.", "A label such as Fe1 counts that element's sites, in the structure's order.", "Our list of phases has no other structure of this formula, so none was compared.", "r²SCAN puts the magnetic metals Cr, Fe and Co too low in energy beside many of their compounds, so one that has been made can seem unstable, most of all where that element is among its competing phases. In our tests, the formation energies of CoSb, Co₂P, Zr₂Co, HfCo₂, FeGe, FeSi and Cr₃Si lay about 0.1 to 0.2 eV per atom above measured ones, but those of Pt's alloys with Cr or Fe (CrPt₃, FePt, FePt₃ and Fe₃Pt) lay about as far below.", "r²SCAN can give a metal moments that are too large, or that the real one lacks, and can choose the wrong order."], "values": {"formation_energy_eV_per_atom": -0.4, "energy_above_hull_meV_per_atom": 0, "cohesive_energy_eV_per_atom": 5.77, "band_gap_eV": 0.0, "states_at_fermi_level_per_eV_per_atom": 0.64, "unenhanced_sommerfeld_coefficient_mJ_per_K2_per_mol_of_atoms": 1.52, "density_g_per_cm3": 9.63, "volume_Å3_per_atom": 12.78, "magnetic_order": "ferromagnetic", "kind_of_order_is_decided_in_this_method": true, "net_moment_μB_per_formula_unit": 15.51, "dimensions_of_bonding": 3, "is_polar": false, "nearest_neighbours_Å": {"Fe–Ru": 2.49, "Ru–Si": 2.5, "Ru–Ga": 2.57}, "neighbours": {"Fe1": "8 Ru (1 at 2.49, 1 at 2.54 and 6 at 2.55 Å) and 6 Si at 2.94 Å", "Fe2": "8 Ru (3 at 2.53, 4 at 2.58 and 1 at 2.61 Å), 3 Ga at 2.94 Å and 3 Si at 2.96 Å", "Ru1": "4 Fe (1 at 2.49 and 3 at 2.58 Å), 3 Si at 2.53 Å, 1 Ga at 2.63 Å and 6 Ru (3 at 2.92 and 3 at 2.95 Å)", "Ru2 and Ru4": "4 Fe at 2.54 to 2.58 Å, 4 Si at 2.53 to 2.55 Å and 6 Ru at 2.92 to 2.94 Å", "Ru3": "1 Si at 2.50 Å, 4 Fe (3 at 2.53 and 1 at 2.61 Å), 3 Ga at 2.57 Å and 6 Ru (3 at 2.95 and 3 at 3.03 Å)", "Ga": "8 Ru (6 at 2.57 and 2 at 2.63 Å) and 6 Fe at 2.94 Å", "Si1 and Si2": "8 Ru at 2.50 to 2.55 Å and 6 Fe at 2.94 to 2.96 Å"}, "lowest_mixture_of_other_formulas": [{"formula": "Ru2FeSi", "space_group": "Fm-3m", "share_of_atoms": 0.75, "formation_energy_eV_per_atom": -0.456, "structure_is_from": "the Materials Project"}, {"formula": "Ru2FeGa", "space_group": "Fm-3m", "share_of_atoms": 0.25, "formation_energy_eV_per_atom": -0.226, "structure_is_from": "the Materials Project"}], "energy_above_that_mixture_meV_per_atom": -2}, "structure": {"cell": {"a": 4.166, "c": 40.827}, "sites": [["Fe", "6c", 0, 0, 0.1253], ["Fe", "6c", 0, 0, 0.3747], ["Ru", "6c", 0, 0, 0.0643], ["Ru", "6c", 0, 0, 0.1875], ["Ru", "6c", 0, 0, 0.3108], ["Ru", "6c", 0, 0, 0.438], ["Ga", "3a", 0, 0, 0], ["Si", "3b", 0, 0, 0.5], ["Si", "6c", 0, 0, 0.2496]], "relaxed_in": "r²SCAN", "before_relaxation": {"source": "a calculated one, made by putting other elements into a structure from the Materials Project or the Crystallography Open Database and relaxing it with the learned potential PET-OMat", "space_group": "R-3m", "cell": {"a": 4.193, "c": 41.061}, "sites": [["Fe", "6c", 0, 0, 0.1253], ["Fe", "6c", 0, 0, 0.3747], ["Ru", "6c", 0, 0, 0.0644], ["Ru", "6c", 0, 0, 0.1873], ["Ru", "6c", 0, 0, 0.3106], ["Ru", "6c", 0, 0, 0.4381], ["Ga", "3a", 0, 0, 0], ["Si", "3b", 0, 0, 0.5], ["Si", "6c", 0, 0, 0.2494]]}}, "notes_on_the_results": {"notes": ["The formation energy is relative to ferromagnetic bcc Fe, hcp Ru, α-Ga and diamond Si."]}, "run_times": {"relaxation_and_ground_state": ["The learned potential PET-OMat, first guess at the structure, which DFT may not use (16 atoms): 7 s on 4 vCPUs (AMD EPYC).", "r²SCAN single point, 2 runs (16 atoms): 10 s (256 k-points, light settings) and 15 s (64 k-points, spin-polarised) on 4 vCPUs (AMD EPYC).", "r²SCAN single point, 23 runs (spin-polarised): from 7 s (16 atoms, 300 k-points, light settings) to 52 s (32 atoms, 512 k-points) on 16 vCPUs (AMD EPYC), summing to 9.7 min.", "r²SCAN relaxation, 3 runs (spin-polarised, 4 steps): from 13 s (16 atoms, 196 k-points) to 20 s (32 atoms, 100 k-points) on 16 vCPUs (AMD EPYC), summing to 47 s.", "r²SCAN single point with band energies (16 atoms, 1,024 k-points, bands at 111 k-points, spin-polarised): 49 s on 16 vCPUs (AMD EPYC).", "Together these used 3.0 vCPU-hours."]}}